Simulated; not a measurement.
{"formula": "Sc2AgAl8", "space_group": "P4/mmm", "property": "electric field gradients and quadrupole couplings", "method": {"name": "r²SCAN", "program": "dft", "known_error": "In our tests on 74 crystals, 83 quadrupole couplings of various elements lay typically 10% from the measured ones, and within 25% four times in five, though small ones can be far off."}, "notes": ["The gradients are for atoms at rest. Vzz is the tensor's principal value of largest size. A coupling is the size of eQVzz/h, for the isotope's tabulated quadrupole moment Q (Stone, IAEA, INDC(NDS)-0833, 2021). A site's number counts its element's sites in the structure's order."], "caution": "Some of these results are doubtful; see the notes after them.", "structure": {"cell": {"a": 4.185, "c": 11.005}, "sites": [["Sc", "2g", 0, 0, 0.3197], ["Ag", "1a", 0, 0, 0], ["Al", "2e", 0, 0.5, 0.5], ["Al", "2h", 0.5, 0.5, 0.3132], ["Al", "4i", 0, 0.5, 0.1393]], "relaxed_in": "r²SCAN", "starting_structure": "a calculated one from the Alexandria database"}, "values": {"sites": {"Sc": {"Vzz_1e21_V_per_m2": -0.26, "asymmetry": 0.0, "isotope": "45Sc", "quadrupole_coupling_size_MHz": 1.38, "highest_NQR_line_MHz": 0.295}, "Ag": {"Vzz_1e21_V_per_m2": 2.97, "asymmetry": 0.0}, "Al1": {"Vzz_1e21_V_per_m2": 2.26, "asymmetry": 0.02, "Vzz_axis": "at right angles to c", "isotope": "27Al", "quadrupole_coupling_size_MHz": 8.0, "highest_NQR_line_MHz": 2.4}, "Al2": {"Vzz_1e21_V_per_m2": 1.46, "asymmetry": 0.0, "Vzz_axis": "along c", "isotope": "27Al", "quadrupole_coupling_size_MHz": 5.18, "highest_NQR_line_MHz": 1.55}, "Al3": {"Vzz_1e21_V_per_m2": 2.02, "asymmetry": 0.5, "Vzz_axis": "at right angles to c", "isotope": "27Al", "quadrupole_coupling_size_MHz": 7.15, "highest_NQR_line_MHz": 2.05}}}, "ground_state": {"method": "r²SCAN", "program": "dft", "energy_above_hull_meV_per_atom": 61, "magnetic_order": "none"}, "notes_on_the_results": {"notes": ["By Löwdin's projections, Al1's p orbital along the axis of Vzz holds 0.63 electrons, and the two across it 0.80 each on average; Al2's p orbital along the axis of Vzz holds 0.68 electrons, and the two across it 0.79 each on average; Al3's p orbital along the axis of Vzz holds 0.64 electrons, and the two across it 0.82 each on average. These counts move charge from anions to cations, so they compare only between sites with like neighbours, and to about 0.03 electron. In our tests an imbalance of under 0.2 electron followed the gradient poorly.", "At Sc and Ag, a coarser mesh of k-points may change the gradient by up to a quarter, or by 0.04 × 10²¹ V/m² where it is small."]}, "run_times": {"this_property": ["r²SCAN single point with electric field gradients (11 atoms, 968 k-points): 7 s on 16 vCPUs (AMD EPYC).", "r²SCAN single point with electric field gradients (11 atoms, 432 k-points): 11 s on 4 vCPUs (AMD EPYC).", "r²SCAN single point (11 atoms, 432 k-points): 11 s on 4 vCPUs (AMD EPYC).", "Together these used 3.3 vCPU-minutes."]}}